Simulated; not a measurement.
{"formula": "Ba2Si5N8", "space_group": "Pmn2_1", "property": "Pockels effect", "method": {"name": "r²SCAN perturbation theory for χ⁽²⁾, the Raman tensors, the Born charges and the vibrations at Γ, in a clamped cell at 0 K and at low optical frequency", "program": "The DFT code, with our own scripts for combining those by Veithen, Gonze and Ghosez's formula", "known_error": "In our tests on ten bulk crystals with gaps over 1.5 eV in r²SCAN, a main entry was typically 16% from the measured one and 0.6 to 1.3 times it, but three or four times off against films of AlN and GaN, and other entries were rougher."}, "notes": ["r is in Voigt's notation, with x, y and z along a, b and c. Symmetry gives the entries that aren't listed, and all change sign in the inverted crystal.", "Each largest value is over all polarisations of the light and directions of the field. The field's sense, which isn't given, is the one that makes r positive, and its parts' signs follow that.", "A field E changes the refractive index n by −n³rE/2.", "The remaining notes are on the crystal's structure and ground state.", "The gap in r²SCAN is typically 20 to 30% too narrow, by our tests."], "values": {"largest_r_pm_per_V": 0.66, "largest_n3r_pm_per_V": 6.65, "largest_n3r_over_the_permittivity_along_the_field_pm_per_V": 0.55, "of_the_largest_r": {"light_polarised": "along b", "field": "along c", "electrons_part_pm_per_V": 0.26, "ions_part_pm_per_V": 0.4, "clamped_permittivity_along_the_field": 12.0, "vibrations_that_give_most": [{"frequency_cm-1": 115, "part_pm_per_V": 0.42, "kinetic_energy": "94% on Ba"}, {"frequency_cm-1": 81, "part_pm_per_V": 0.36, "kinetic_energy": "88% on Ba"}, {"frequency_cm-1": 136, "part_pm_per_V": -0.25, "kinetic_energy": "60% on Ba, 23% on Si and 18% on N"}]}, "r_pm_per_V": {"r23": 0.66, "r13": 0.51, "r33": -0.46, "r42": 0.28, "r51": 0.22}, "electrons_parts_pm_per_V": {"r23": 0.26, "r13": 0.45, "r33": 0.05, "r42": 0.27, "r51": 0.46}, "ions_parts_pm_per_V": {"r23": 0.4, "r13": 0.05, "r33": -0.51, "r42": 0.01, "r51": -0.23}, "refractive_indices_for_light_polarised": {"along a": 2.144, "along b": 2.156, "along c": 2.138}}, "structure": {"cell": {"a": 5.784, "b": 6.968, "c": 9.387}, "sites": [["Ba", "2a", 0, 0.1201, 0], ["Ba", "2a", 0, 0.1442, 0.3676], ["Si", "2a", 0, 0.5804, 0.9072], ["Si", "2a", 0, 0.6001, 0.4712], ["Si", "2a", 0, 0.9475, 0.6903], ["Si", "4b", 0.2493, 0.6639, 0.1887], ["N", "2a", 0, 0.4235, 0.6031], ["N", "2a", 0, 0.5818, 0.0973], ["N", "2a", 0, 0.8014, 0.8386], ["N", "2a", 0, 0.8242, 0.5327], ["N", "4b", 0.2383, 0.0947, 0.6982], ["N", "4b", 0.2469, 0.554, 0.3611]], "relaxed_in": "r²SCAN", "starting_structure": "a calculated one from the Materials Project"}, "ground_state": {"method": "r²SCAN", "program": "dft", "energy_above_hull_meV_per_atom": 0, "magnetic_order": "none"}, "notes_on_the_results": {"notes": ["The electrons' response keeps r²SCAN's own gap, which is about 3.3 eV on its k-mesh, though a mesh can miss the band edges. The cell is clamped, as above its acoustic resonances, so the part that a piezoelectric strain adds is left out.", "The product n³r is largest for about the same light and field as r.", "The ratio of n³r to the clamped permittivity along the field is largest for about the same light and field as r."]}, "run_times": {"this_property": ["r²SCAN DFPT Raman tensors and χ⁽²⁾ with their ground state (30 atoms, 18 k-points, 48-point k-mesh for the density and further k-points of its own for the field's response): 2.4 min on 16 vCPUs (AMD EPYC).", "r²SCAN DFPT Γ-point phonons, permittivity and Born charges with their ground state (30 atoms, 24 k-points, further k-points of its own for the field's response): 82 s on 16 vCPUs (AMD EPYC).", "Together these used 61 vCPU-minutes."]}}